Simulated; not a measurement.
{"film": "amorphous In–Ga–Zn oxide (In:Ga:Zn = 2:1:1)", "defect": "an oxygen vacancy", "series": "Oxygen vacancies in amorphous In–Ga–Zn oxide (In:Ga:Zn = 2:1:1), from site to site", "method": "Plane-wave PAW DFT in our DFT code, at the one k-point (¼, ¼, ¼) and at the film's own fixed lattice. r²SCAN found the structures, with the middle of a smooth cutoff at 330 eV in the searches and then at 540 eV. HSE06, DD-PBE0 and HISS are single points at those structures, at 510 eV. DD-PBE0 has 1/ε∞ = 0.267 of exact exchange, by the film's calculated ε∞, and HISS is a double range-separated hybrid. An even number of electrons was relaxed without spin, and then tested for a lower magnetic state in r²SCAN, but in the hybrids only at saddles with a narrow gap. \"HSE06, relaxed\" is no single point, but has each structure converged again in HSE06. At each charge DFT relaxed starting structures about the site, and for a full shell that stayed there a learned potential proposed more. The lowest form at the site was taken, which needn't be the lowest in the cell. Where hops were searched, it then settled, step by step, into any lower minimum that it reaches with its electrons kept, either over less than 0.2 eV or, if that minimum is no hop away, by a way no higher than its lowest hop. Values are for the settled form unless they say otherwise. A vacancy lies at that O site of the perfect film which is left over when all O are matched to those by the least movement, so it can move while trapped electrons stay on some of the same metals. An ionised one often settles at another site, and its main level then includes that move. Annealing, which wasn't done, would let an ionised one find lower sites and the glass close up further about it, and so raise its levels. A formation energy has the Fermi level at the conduction edge, counts O from ½O₂ and H from ½H₂ at rest, and has Kumagai and Oba's correction for a charge's images. A level (q/q′) is the Fermi level at which those charges tie. Levels are counted from the same method's conduction edge in the perfect cell, with its atoms at rest, so a negative one is in the gap and a positive one in the band. That edge is at Γ, from a 2×2×2 mesh. Electrons that spread over more than a quarter of the atoms are the band's, and give no value. Atoms' shares and charges, lengths and harmonic wavenumbers are r²SCAN's. A free energy adds the ideal gas and three modes for each atom that comes or goes, and no other change in the film's vibrations or edges. To see whether the glass itself had relaxed, each full shell's form was undone, with any missing O put back in the best of up to 25 holes. A form one hop away wasn't, and may include such a gain. It's the end of one of the lowest few hops, and others may end lower. In, Ga and Zn count as bonded to O within 2.65, 2.35 and 2.5 Å, and to H within 2.45, 2.2 and 2.25. A bond to O is broken or made if it passes that by 0.15 Å on both sides. Coordinates are in Å from the O, the vacant site, the H or the middle of two H.", "film's_making": "The film is modelled by 8 cubic, periodic and stoichiometric cells of 171 atoms, with no surface and no hydrogen of their own. A learned potential cooled each from a melt, at 10 K/ps from 1,900 to 700 K, at no pressure. r²SCAN relaxed the cells to zero pressure, though a cube keeps a shear stress of about 1 GPa, and aged them: it put a vacancy (neutral, and +2) or a proton at each O, or a hydride beside each metal atom, relaxed, undid that and relaxed again, and kept any form that was over 0.04 eV lower with no O–O or metal–metal bond. A wider search can still find lower ones. A sputtered or ALD film isn't made so, and its structure may differ.", "known_errors": "At 34 sites r²SCAN's search was repeated with twice the effort and another seed. Of their 60 forms, 49 kept their energy within 0.05 eV. Seven came out lower, by up to 0.4 eV (about 30% of r²SCAN's gap), and four higher, by up to 0.75. Forms in five compositions were relaxed again in cells eight times as large, in r²SCAN at the lower cutoff and with no new search. Some bare vacancies then gave their electrons to the band, and fell by 0.4 to 1.5 eV (30% of r²SCAN's gap or more), so the small cell can hold forms that a film wouldn't. They were all three neutral ones whose filled level lay within 0.3 eV of the conduction edge, three of 13 from there to 0.7, and seven of nine at +1 within 0.6, but none of 13 deeper forms. With electrons kept at the defect, 39 levels moved by 0.05 eV (root mean square; 4% of that gap), and 81 formation energies by 0.06, but 20 others, in which more than five atoms move over 0.5 Å, by 0.18 (15%). At the same structures, 16 r²SCAN levels differed in VASP by 0.04 eV, and 40 formation energies by 0.07 (root mean squares; 3 and 5% of the gap). From each method's conduction edge, 29 levels lay on average 0.57 eV higher in r²SCAN than in the RPA with G₀W₀'s edge, and 0.40 higher in HSE06 (19 and 14% of G₀W₀'s gap). DD-PBE0's and HISS's differed from the RPA's by 2 and 5% of it (root mean squares), though their gaps are 17% wider. Where the ionised vacancy barely stays at its site, how far it settles depends on the search. ", "lab_check": "We found no measured thermodynamic level or formation energy of this defect in an amorphous film, so those and their trends with composition are unchecked. In crystalline ZnO, each method makes the vacancy deep, with no stable +1 charge, as is observed. Its filled level's depth there was 32% (1.0 eV) less than its absorption peak's energy in HSE06, which misses our bar of 0.8 eV, and 9 to 11% less in DD-PBE0 and HISS. With no bar set, 53 neutral vacancies' filled levels in amorphous InGaZnO₄ were compared with the mean optical depths of states in two sorts of transistor, which were put down to vacancies only by comparison with DFT. On average HSE06's were 17 and 31% too shallow, DD-PBE0's 36 and 13% too deep, and HISS's within 15%. HSE06's gap of amorphous InGaZnO₄ is 21% under measured ones, and DD-PBE0's and HISS's are 8 to 9% over.", "cell": {"atoms": "In36 Ga18 Zn18 O99", "side_Å": 13.07, "film's_density_g/cm³": 6.1}, "site": "cell 1, site 85 (In3Ga), an O that was chosen at random, apart from its cell's others", "that_O_in_the_perfect_film": {"its_metals_(and_how_many_O_each_has)": "In at 2.05 Å (5 O), Ga at 2.07 Å (5 O), In at 2.24 Å (6 O), In at 2.31 Å (5 O)", "Bader_charge_e": -1.3, "electron's_potential_energy_over_the_mean_at_O_eV": 0.04, "atoms_within_3.5_Å_xyz": "O 0.00 0.00 0.00; In 0.63 -0.98 -1.69; Ga 1.50 1.40 0.26; In -0.76 -0.24 2.09; In -1.43 1.75 -0.47; O 1.00 1.12 2.08; O 2.32 0.45 -1.20; O -2.24 1.01 1.32; O 0.43 2.76 -0.61; O -2.07 0.65 -2.05; O 0.47 -1.88 2.68; O 0.33 0.08 -3.48; Zn 2.43 -1.28 2.17"}, "cell's_gap_eV": {"r²SCAN": 1.39, "HSE06": 2.46, "DD-PBE0": 3.31, "HISS": 3.38, "HSE06, relaxed": 2.52}, "calculated_static_permittivity_in_the_correction": 13.8, "charges": [{"charge": "+2", "starting_structures": "24, of which 4 went to another place or bonding", "has_settled_at_another_O_site": {"its_metals_(and_how_many_O_each_has)": "In at 2.08 Å (6 O), In at 2.10 Å (5 O), In at 2.19 Å (6 O), In at 2.47 Å (5 O)", "Bader_charge_e": -1.28, "electron's_potential_energy_over_the_mean_at_O_eV": 0.57}, "from_the_chosen_site_Å": 2.78, "film's_change": {"furthest_move": "O by 2.45 Å", "move_over_0.5_Å": "1 O and 1 In", "bonds_broken": "2 In–O", "bonds_made": "2 In–O and 1 Ga–O"}, "atoms_within_3.5_Å_xyz": "In 1.54 -1.29 0.72; O -1.98 0.09 -1.01; O 1.89 -0.78 -1.34; In -1.87 -1.69 0.14; In -1.87 1.84 0.08; In 0.80 1.04 -2.31; O -0.12 -2.58 0.85; O -0.39 2.37 -1.33; O -0.65 2.11 1.72; O -1.90 -0.68 2.01; O 3.13 0.18 0.73; O 1.24 -0.93 2.89", "formation_energy_eV": {"r²SCAN": 2.28, "HSE06": 2.41, "DD-PBE0": 3.17, "HISS": 3.36, "HSE06, relaxed": 2.49}, "of_which_the_images'_correction_in_r²SCAN_eV": 0.41, "formation_energy_at_the_chosen_site,_before_it_settles_eV": {"r²SCAN": 3.14, "HSE06": 3.38, "DD-PBE0": 4.15, "HISS": 4.44}}, {"charge": "+1", "starting_structures": "7", "trapped_electrons": {"of_the_highest_filled_level": "In with 5 O has 28% (and gains 0.40 e), In with 5 O has 8% (and gains 0.15 e)", "closest_of_those_metals": "In–In at 3.68 Å, against 4.09 in the perfect film"}, "film's_change": {"furthest_move": "In by 1.25 Å", "move_over_0.5_Å": "5 In, 8 O, 2 Zn and 1 Ga", "bonds_broken": "5 In–O and 1 Zn–O", "bonds_made": "5 In–O, 1 Ga–O and 2 Zn–O"}, "trapped_electrons'_Kohn–Sham_level_eV": {"r²SCAN": -0.52, "HSE06": -0.99, "DD-PBE0": -1.75, "HISS": -1.47, "HSE06, relaxed": -0.96}, "formation_energy_eV": {"r²SCAN": 3.03, "HSE06": 3.18, "DD-PBE0": 3.59, "HISS": 3.89, "HSE06, relaxed": 3.19}, "of_which_the_images'_correction_in_r²SCAN_eV": 0.19}, {"charge": "0", "starting_structures": "35", "trapped_electrons": {"of_the_highest_filled_level": "In with 5 O has 19% (and gains 0.58 e), In with 4 O has 17% (and gains 0.57 e)", "closest_of_those_metals": "In–In at 2.86 Å, against 4.09 in the perfect film"}, "film's_change": {"furthest_move": "In by 1.25 Å", "move_over_0.5_Å": "6 In, 10 O, 2 Zn and 1 Ga", "bonds_broken": "6 In–O and 1 Zn–O", "bonds_made": "7 In–O, 1 Ga–O and 2 Zn–O"}, "atoms_within_3.5_Å_xyz": "In -0.70 -0.67 1.11; In 0.17 -0.95 -1.60; O 1.17 0.75 1.60; O -1.53 1.24 1.06; Ga 1.76 1.58 0.08; O 2.11 0.45 -1.33; O -1.79 0.50 -1.95; In -1.38 2.21 -0.88; O 0.59 2.88 -0.70; O 0.35 -1.81 2.57; Zn 2.31 -1.07 1.97", "trapped_electrons'_Kohn–Sham_level_eV": {"r²SCAN": -1.0, "HSE06": -1.66, "DD-PBE0": -2.45, "HISS": -2.25, "HSE06, relaxed": -1.74}, "formation_energy_eV": {"r²SCAN": 2.5, "HSE06": 2.37, "DD-PBE0": 2.41, "HISS": 2.75, "HSE06, relaxed": 2.38}}], "level_(+2/0)_from_the_conduction_edge_eV": {"r²SCAN": 0.11, "HSE06": -0.02, "DD-PBE0": -0.38, "HISS": -0.3, "HSE06, relaxed": -0.05}, "stable_charge_at_the_conduction_edge,_before_any_hop": {"r²SCAN": "+2", "HSE06": "0", "DD-PBE0": "0", "HISS": "0", "HSE06, relaxed": "0"}, "those_methods_agree_on_it": false, "levels_with_every_charge_at_the_chosen_site_eV": {"(+2/0)": {"r²SCAN": -0.32, "HSE06": -0.5, "DD-PBE0": -0.87, "HISS": -0.84}, "(+2/+1)": {"r²SCAN": -0.11, "HSE06": -0.2, "DD-PBE0": -0.56, "HISS": -0.55}, "(+1/0)": {"r²SCAN": -0.52, "HSE06": -0.8, "DD-PBE0": -1.17, "HISS": -1.14, "HSE06, relaxed": -0.82}}, "correlation_energy_U_there,_the_second_electron's_level_less_the_first's_eV": {"r²SCAN": -0.41, "HSE06": -0.6, "DD-PBE0": -0.61, "HISS": -0.59}, "notes": ["At charge +1, in r²SCAN, the highest filled level lies over the conduction edge or within 0.6 eV of it, so in a larger cell the band may take its electrons.", "At charge 0, the film doesn't go back once the defect is undone, but in r²SCAN stays 0.10 eV over where it began."], "note_on_the_runs": "A run of rough relaxations has up to four, with the time of all and the steps of the longest.", "run_times": ["rough r²SCAN relaxations of a search, in our DFT code, 29 runs (170 to 171 atoms): 63 to 840 s each on 8 vCPUs (AMD EPYC).", "relaxations with a learned potential, and not DFT, 2 runs (170 atoms): 6 to 10 s each on one shared H100.", "r²SCAN relaxation and single point, in our DFT code, 5 runs (170 to 171 atoms): 224 to 496 s each on 8 vCPUs (AMD EPYC).", "single points in HSE06, DD-PBE0, HISS, with the search for lower states, in our DFT code, 5 runs (170 to 171 atoms): 39 to 96 s each on one H200.", "HSE06 relaxation and single point, in our DFT code, 5 runs (170 to 171 atoms): 21 to 60 s each on one H200.", "rough r²SCAN relaxations of a search, in our DFT code, 4 runs (170 atoms): 137 to 547 s each on 4 vCPUs (AMD EPYC, Intel Xeon).", "the molecule O₂ in each method, in our DFT code (2 atoms): 291 s on 8 vCPUs (AMD EPYC).", "r²SCAN force constants by finite differences, in our DFT code (171 atoms): 398 s on 8 vCPUs (Intel Xeon).", "r²SCAN relaxation and single point, in our DFT code (171 atoms): 13 s on one H200.", "single points in r²SCAN, HSE06, DD-PBE0, HISS, with the search for lower states, in our DFT code (171 atoms): 138 s on one H200.", "single points in HSE06, with the search for lower states, in our DFT code (171 atoms): 36 s on one H200."]}